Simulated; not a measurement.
{"material": "Pt on CdTe(110)", "family": "semiconductors under one contact", "design": {"semiconductor": "CdTe", "face": "(110)", "contact": "Pt"}, "name": "Pt on CdTe(110)", "semiconductor": "CdTe", "semiconductor_face": "(110)", "contact": "Pt", "contact_structure": "fcc", "contact_space_group": "Fm-3m", "spin": "none, so any magnetic order is left out", "terminating_element": null, "segregated_element": null, "method": "Periodic cells of alternating semiconductor and contact, each with two interfaces and its own orientation of the contact, which takes the strain. The learned potential PET-MAD chose each cell's endings and arrangement. Our DFT code then relaxed all but the semiconductor's middle in r²SCAN (PAW, 480 eV). A barrier joins r²SCAN's Fermi level to the bulk's HSE06 band edges through the electrostatic potential in that middle, with spin–orbit coupling in the valence edge. It and the interface energy are means of the cell's two interfaces. The interface energy is against the bulk semiconductor and the strained contact, whose strain energy is the learned potential's, at the chemical potentials given, which are in the middle of any range that is left free, and against the pure element for any added atoms. That with no reservoir has each cell at the potentials that favour it least, of those that the two crystals allow. A relaxation has settled once its forces are under 0.12 eV/Å and the next step promises under 0.03 eV, or once they are under 0.35 eV/Å and two steps have gained under 0.03 eV.", "check_against_measurements": {"summary": "The calculated electron barriers were compared with 84 published values, for cleanly laid metals and a few silicides on 16 semiconductors, and their difference between two semiconductors under one contact was 0.42 eV off (root mean square), or 0.38 eV without two partly finished cases. Diamond, SiC, GaN and ZnO were then set aside, as their barriers had been 0.6 to 1.2 eV off in separate checks of changing the contact, and on the other eleven it was 0.30 eV off, against 0.58 eV for predicting none, with barriers that were 0.16 eV too low on average, and nearly 0.4 eV on ZnS, ZnTe and CdTe. The difference between two contacts on one III–V crystal was worse than predicting none, and so was that between two nitrides or other such compounds on Si or Ge. On Ge, counting a later comparison, six of the seven contacts that were calculated under 0.35 eV measure 0.49 to 0.60. The ordered alloys, InAs, GaSb, AlSb, AlP, BP, BAs, BeTe, CdSe, the polar faces of CdS, compound contacts on any of these but Si and Ge, hole barriers, interface energies and the effect of changing the face are unchecked.", "properties": {"electron barrier": {"bar": "missed, with an error in a change of 0.42 eV, against a bar of 0.40 and 1.50 for predicting no change, once two partly finished cases are counted", "least_change_taken_as_resolved": "0.45 eV"}}, "failed": {"a barrier's change between two contacts on one III–V crystal": "an error in a change of 0.22 eV, against a bar of 0.40 and 0.17 for predicting no change", "a barrier's change between two nitrides or other such compounds on Si or Ge": "an error in a change of 0.36 eV, against a bar of 0.40 and 0.26 for predicting no change"}}, "notes": ["every interface is clean and at 0 K; the search lets the outer 3 to 4 Å of each crystal mix, which for a reactive metal can take up most or all of the contact, as that may be only 11 Å thick", "the search is short and can miss the lowest arrangement, and the barriers have no image lowering or band bending", "the k-mesh is shifted to leave out the zone's centre, so states at a band's very edge aren't sampled; a negative barrier means that the Fermi level lies in the band, and its size is rough", "VASP supplied the band edges' small steps from the k-mesh to the true extrema, and the spin–orbit shift"], "caution": "Some of these results are doubtful; see the notes after them.", "electron_barrier_eV": 0.12, "hole_barrier_eV": 1.12, "hse06_band_gap_eV": 1.24, "interface_energy_J_per_m2": 0.49, "interface_energy_with_no_reservoir_J_per_m2": 0.56, "values_are": "means over the cells", "cells_without_a_result": 0, "barrier_standard_error_eV": 0.15, "barrier_standard_error_is": "from these cells' scatter", "chemical_potentials_against_the_elements_eV": {"Cd": -0.57, "Te": -0.57, "Pt": 0.0}, "cells": [{"contact_face": "(100)", "contact_strains_percent": [2.0, -3.9], "area_angstrom2": 91.3, "formula": "Cd33Pt82Te35", "electron_barrier_eV": -0.31, "hole_barrier_eV": 1.55, "interface_energy_J_per_m2": 0.47, "k_mesh": [4, 2, 1], "largest_force_eV_per_angstrom": 0.05, "relaxation_settled": true, "thickest_mixed_layer_angstrom": 0.1, "contact_atoms": 82, "contact_atoms_over_3.6_angstrom_from_the_semiconductors": 52, "structure_from_the_learned_potential": {"lattice_angstrom": [[4.639, 6.561, 0.0], [-9.278, 6.561, 0.0], [1.166, -1.639, 40.015]], "species": ["Pt", "Pt", "Pt", "Pt", "Pt", "Pt", "Pt", "Pt", "Pt", "Pt", "Pt", "Pt", "Pt", "Pt", "Pt", "Pt", "Pt", "Pt", "Pt", "Pt", "Pt", "Pt", "Pt", "Cd", "Te", "Te", "Te", "Te", "Cd", "Cd", "Te", "Te", "Te", "Cd", "Cd", "Cd", "Te", "Te", "Te", "Cd", "Cd", "Cd", "Te", "Te", "Te", "Cd", "Cd", "Cd", "Te", "Te", "Te", "Cd", "Cd", "Cd", "Te", "Te", "Te", "Cd", "Cd", "Cd", "Te", "Te", "Te", "Cd", "Cd", "Cd", "Te", "Te", "Te", "Cd", "Cd", "Cd", "Te", "Te", "Te", "Cd", "Cd", "Cd", "Cd", "Cd", "Cd", "Te", "Te", "Te", "Cd", "Cd", "Te", "Te", "Te", "Te", "Cd", "Pt", "Pt", "Pt", "Pt", "Pt", "Pt", "Pt", "Pt", "Pt", "Pt", "Pt", "Pt", "Pt", "Pt", "Pt", "Pt", "Pt", "Pt", "Pt", "Pt", "Pt", "Pt", "Pt", "Pt", "Pt", "Pt", "Pt", "Pt", "Pt", "Pt", "Pt", "Pt", "Pt", "Pt", "Pt", "Pt", "Pt", "Pt", "Pt", "Pt", "Pt", "Pt", "Pt", "Pt", "Pt", "Pt", "Pt", "Pt", "Pt", "Pt", "Pt", "Pt", "Pt", "Pt", "Pt", "Pt", "Pt", "Pt", "Pt"], "cartesian_positions_angstrom": [[2.795, 6.683, -16.028], [-3.368, 11.018, -16.013], [-0.292, 8.86, -15.983], [-2.611, 5.575, -15.967], [0.482, 3.36, -15.98], [-5.693, 7.775, -15.974], [0.118, 6.081, -15.949], [-6.099, 10.506, -15.96], [-8.384, 7.182, -15.953], [-5.332, 5.062, -15.935], [-3.003, 8.306, -15.886], [-2.223, 2.85, -15.896], [-4.935, 12.119, -14.017], [-1.497, 7.22, -13.929], [-0.737, 1.746, -13.947], [1.215, 7.812, -13.895], [-4.475, 9.406, -13.907], [-3.713, 3.947, -13.892], [-1.768, 9.92, -13.87], [1.669, 5.031, -13.894], [-6.864, 6.101, -13.865], [-1.058, 4.435, -13.859], [-4.149, 6.72, -13.848], [-7.235, 8.857, -13.86], [0.052, 6.131, -12.194], [-5.22, 5.051, -12.124], [-8.655, 7.031, -12.11], [-5.848, 10.656, -12.039], [-2.957, 8.409, -11.903], [-2.209, 2.819, -11.894], [-6.85, 8.422, -9.347], [-2.313, 1.807, -9.285], [-2.416, 8.079, -9.216], [-4.824, 6.538, -9.14], [0.045, 6.696, -9.192], [0.1, 0.337, -9.036], [-4.684, 4.849, -6.941], [-4.642, 11.536, -7.01], [0.056, 4.942, -7.004], [-2.391, 9.84, -6.927], [-6.911, 9.826, -6.919], [-2.281, 3.354, -6.876], [-2.32, 8.201, -4.639], [-6.959, 8.201, -4.639], [-2.32, 1.64, -4.639], [-4.639, 6.561, -4.639], [-9.278, 6.561, -4.639], [0.0, 6.561, -4.639], [-4.639, 4.92, -2.32], [-4.639, 11.481, -2.32], [0.0, 4.92, -2.32], [-2.32, 9.841, -2.32], [-6.959, 9.841, -2.32], [-2.32, 3.28, -2.32], [-2.32, 8.201, 0.0], [-6.959, 8.201, 0.0], [-2.32, 1.64, 0.0], [-4.639, 6.561, 0.0], [-9.278, 6.561, 0.0], [0.0, 6.561, 0.0], [-4.639, 4.92, 2.32], [-4.639, 11.481, 2.32], [0.0, 4.92, 2.32], [-2.32, 9.841, 2.32], [-6.959, 9.841, 2.32], [-2.32, 3.28, 2.32], [-2.32, 8.201, 4.639], [-6.959, 8.201, 4.639], [-2.32, 1.64, 4.639], [-4.639, 6.561, 4.639], [-9.278, 6.561, 4.639], [0.0, 6.561, 4.639], [-4.585, 4.943, 7.003], [-4.688, 11.399, 6.93], [-0.003, 4.973, 7.008], [-2.281, 9.915, 6.88], [-7.037, 9.83, 6.936], [-2.277, 3.269, 6.919], [0.105, 6.895, 9.036], [-4.588, 6.696, 9.193], [4.452, 6.534, 9.124], [-7.056, 8.062, 9.214], [-2.308, 8.36, 9.282], [-2.208, 1.858, 9.343], [-2.21, 9.38, 11.889], [-7.601, 8.409, 11.9], [-1.214, 4.091, 12.04], [0.62, 7.034, 12.108], [-5.224, 11.612, 12.127], [-4.588, 6.134, 12.197], [-2.6, 2.296, 13.863], [-8.79, 6.721, 13.845], [-5.698, 4.435, 13.857], [2.413, 6.104, 13.865], [-2.97, 5.031, 13.892], [-6.409, 9.92, 13.866], [-3.711, 10.508, 13.885], [0.162, 2.845, 13.907], [-3.427, 7.814, 13.891], [-0.74, 8.308, 13.943], [-6.14, 7.221, 13.93], [-0.296, 5.557, 14.012], [-2.231, 9.408, 15.89], [-7.648, 8.305, 15.891], [-5.331, 11.622, 15.925], [0.89, 7.182, 15.953], [-1.462, 3.946, 15.957], [-4.522, 6.084, 15.95], [-1.06, 1.213, 15.971], [-4.164, 3.361, 15.978], [-7.25, 5.576, 15.963], [-4.941, 8.858, 15.98], [1.271, 4.456, 16.01], [-1.846, 6.682, 16.023], [-6.479, 9.933, 17.984], [-8.778, 6.658, 17.996], [2.427, 6.115, 17.989], [-0.286, 5.568, 18.027], [0.089, 2.826, 17.986], [-2.616, 2.282, 17.969], [-0.682, 8.308, 17.985], [-3.395, 7.765, 17.986], [-3.006, 5.017, 17.993], [-5.726, 4.481, 17.992], [-3.781, 10.496, 17.955], [-6.092, 7.206, 17.975], [1.259, 4.461, 19.992], [-1.067, 1.203, 19.987], [0.878, 7.202, 20.034], [-1.833, 6.667, 19.996], [-1.462, 3.931, 20.018], [-4.167, 3.376, 19.978], [-2.231, 9.389, 20.013], [-4.941, 8.853, 19.978], [-4.535, 6.117, 20.033], [-7.241, 5.562, 19.994], [-5.321, 11.594, 20.021], [-7.637, 8.291, 20.031], [-0.286, 5.567, 22.051], [-2.614, 2.296, 22.042], [-0.669, 8.296, 22.026], [-3.376, 7.749, 22.027], [-2.976, 5.018, 22.02], [-5.692, 4.476, 22.022], [-3.768, 10.485, 21.983], [-6.484, 9.937, 22.02], [-6.078, 7.207, 22.044], [-8.786, 6.669, 22.027], [2.415, 6.128, 22.03], [0.076, 2.841, 22.016]]}, "structure_relaxed_in_r2scan": {"lattice_angstrom": [[4.639, 6.561, 0.0], [-9.278, 6.561, 0.0], [1.153, -1.634, 39.954]], "species": ["Pt", "Pt", "Pt", "Pt", "Pt", "Pt", "Pt", "Pt", "Pt", "Pt", "Pt", "Pt", "Pt", "Pt", "Pt", "Pt", "Pt", "Pt", "Pt", "Pt", "Pt", "Pt", "Pt", "Cd", "Te", "Te", "Te", "Te", "Cd", "Cd", "Te", "Te", "Te", "Cd", "Cd", "Cd", "Te", "Te", "Te", "Cd", "Cd", "Cd", "Te", "Te", "Te", "Cd", "Cd", "Cd", "Te", "Te", "Te", "Cd", "Cd", "Cd", "Te", "Te", "Te", "Cd", "Cd", "Cd", "Te", "Te", "Te", "Cd", "Cd", "Cd", "Te", "Te", "Te", "Cd", "Cd", "Cd", "Te", "Te", "Te", "Cd", "Cd", "Cd", "Cd", "Cd", "Cd", "Te", "Te", "Te", "Cd", "Cd", "Te", "Te", "Te", "Te", "Cd", "Pt", "Pt", "Pt", "Pt", "Pt", "Pt", "Pt", "Pt", "Pt", "Pt", "Pt", "Pt", "Pt", "Pt", "Pt", "Pt", "Pt", "Pt", "Pt", "Pt", "Pt", "Pt", "Pt", "Pt", "Pt", "Pt", "Pt", "Pt", "Pt", "Pt", "Pt", "Pt", "Pt", "Pt", "Pt", "Pt", "Pt", "Pt", "Pt", "Pt", "Pt", "Pt", "Pt", "Pt", "Pt", "Pt", "Pt", "Pt", "Pt", "Pt", "Pt", "Pt", "Pt", "Pt", "Pt", "Pt", "Pt", "Pt", "Pt"], "cartesian_positions_angstrom": [[2.794, 6.7, -16.032], [-3.355, 11.007, -16.029], [-0.284, 8.858, -15.994], [-2.612, 5.575, -15.966], [0.482, 3.368, -15.992], [-5.676, 7.776, -15.989], [0.119, 6.091, -15.918], [-6.092, 10.527, -15.946], [-8.375, 7.175, -15.941], [-5.327, 5.048, -15.913], [-2.987, 8.307, -15.876], [-2.225, 2.855, -15.877], [-4.921, 12.129, -14.026], [-1.484, 7.24, -13.912], [-0.723, 1.77, -13.921], [1.234, 7.812, -13.886], [-4.476, 9.394, -13.893], [-3.719, 3.938, -13.87], [-1.771, 9.929, -13.865], [1.666, 5.009, -13.894], [-6.842, 6.116, -13.875], [-1.08, 4.446, -13.842], [-4.117, 6.717, -13.842], [-7.225, 8.853, -13.922], [0.062, 6.137, -12.202], [-5.218, 5.067, -12.114], [-8.645, 7.044, -12.11], [-5.838, 10.67, -12.056], [-2.949, 8.408, -11.907], [-2.219, 2.811, -11.895], [-6.892, 8.393, -9.318], [-2.317, 1.8, -9.27], [-2.431, 8.061, -9.2], [-4.844, 6.528, -9.184], [0.038, 6.694, -9.217], [0.069, 0.262, -9.125], [-4.687, 4.852, -6.927], [-4.648, 11.535, -6.99], [0.051, 4.946, -6.985], [-2.397, 9.836, -6.961], [-6.914, 9.818, -6.948], [-2.288, 3.354, -6.905], [-2.32, 8.201, -4.639], [-6.959, 8.201, -4.639], [-2.32, 1.64, -4.639], [-4.639, 6.561, -4.639], [-9.278, 6.561, -4.639], [0.0, 6.561, -4.639], [-4.639, 4.92, -2.32], [-4.639, 11.481, -2.32], [0.0, 4.92, -2.32], [-2.32, 9.841, -2.32], [-6.959, 9.841, -2.32], [-2.32, 3.28, -2.32], [-2.32, 8.201, 0.0], [-6.959, 8.201, 0.0], [-2.32, 1.64, 0.0], [-4.639, 6.561, 0.0], [-9.278, 6.561, 0.0], [0.0, 6.561, 0.0], [-4.639, 4.92, 2.32], [-4.639, 11.481, 2.32], [0.0, 4.92, 2.32], [-2.32, 9.841, 2.32], [-6.959, 9.841, 2.32], [-2.32, 3.28, 2.32], [-2.32, 8.201, 4.639], [-6.959, 8.201, 4.639], [-2.32, 1.64, 4.639], [-4.639, 6.561, 4.639], [-9.278, 6.561, 4.639], [0.0, 6.561, 4.639], [-4.587, 4.946, 6.988], [-4.689, 11.404, 6.922], [-0.01, 4.976, 6.994], [-2.284, 9.91, 6.91], [-7.042, 9.83, 6.966], [-2.275, 3.254, 6.953], [0.073, 6.828, 9.128], [-4.596, 6.683, 9.231], [4.44, 6.549, 9.147], [-7.061, 8.063, 9.213], [-2.317, 8.36, 9.278], [-2.25, 1.838, 9.333], [-2.221, 9.367, 11.909], [-7.592, 8.402, 11.923], [-1.208, 4.108, 12.075], [0.625, 7.035, 12.126], [-5.231, 11.617, 12.139], [-4.583, 6.132, 12.214], [-2.604, 2.298, 13.94], [-8.757, 6.709, 13.857], [-5.723, 4.441, 13.858], [2.434, 6.125, 13.892], [-2.975, 5.018, 13.914], [-6.426, 9.928, 13.89], [-3.724, 10.492, 13.884], [0.144, 2.82, 13.902], [-3.415, 7.81, 13.897], [-0.735, 8.322, 13.94], [-6.128, 7.234, 13.929], [-0.286, 5.562, 14.046], [-2.243, 9.41, 15.893], [-7.645, 8.302, 15.893], [-5.325, 11.613, 15.927], [0.896, 7.174, 15.961], [-1.459, 3.966, 15.965], [-4.52, 6.096, 15.941], [-1.052, 1.214, 16.008], [-4.171, 3.367, 16.012], [-7.243, 5.575, 15.985], [-4.944, 8.858, 16.012], [1.281, 4.446, 16.047], [-1.848, 6.7, 16.054], [-6.478, 9.928, 17.987], [-8.779, 6.664, 17.988], [2.44, 6.119, 18.006], [-0.277, 5.569, 18.012], [0.091, 2.822, 17.989], [-2.614, 2.289, 17.981], [-0.676, 8.309, 17.986], [-3.397, 7.779, 17.983], [-3.008, 5.03, 18.002], [-5.723, 4.477, 17.982], [-3.781, 10.514, 17.961], [-6.092, 7.194, 17.971], [1.258, 4.465, 19.96], [-1.068, 1.211, 19.961], [0.876, 7.202, 20.032], [-1.827, 6.673, 19.953], [-1.459, 3.937, 20.008], [-4.169, 3.376, 19.944], [-2.239, 9.392, 20.01], [-4.942, 8.859, 19.942], [-4.534, 6.126, 20.021], [-7.243, 5.566, 19.969], [-5.316, 11.601, 20.026], [-7.638, 8.292, 20.03], [-0.29, 5.556, 22.012], [-2.621, 2.317, 22.007], [-0.674, 8.289, 21.983], [-3.386, 7.757, 21.983], [-2.982, 5.033, 21.987], [-5.685, 4.471, 21.969], [-3.773, 10.495, 21.963], [-6.494, 9.944, 21.971], [-6.081, 7.21, 21.996], [-8.79, 6.683, 21.995], [2.41, 6.14, 21.994], [0.073, 2.845, 21.993]]}}, {"contact_face": "(110)", "contact_strains_percent": [-3.9, -3.9], "area_angstrom2": 60.9, "formula": "Cd25Pt53Te24", "electron_barrier_eV": 0.16, "hole_barrier_eV": 1.08, "interface_energy_J_per_m2": 0.45, "k_mesh": [4, 4, 1], "largest_force_eV_per_angstrom": 0.062, "relaxation_settled": true, "thickest_mixed_layer_angstrom": 0.7, "contact_atoms": 53, "contact_atoms_over_3.6_angstrom_from_the_semiconductors": 30, "structure_from_the_learned_potential": {"lattice_angstrom": [[4.639, 6.561, 0.0], [-4.639, 6.561, 0.0], [0.084, 5.638, 41.095]], "species": ["Pt", "Pt", "Pt", "Pt", "Pt", "Pt", "Pt", "Pt", "Pt", "Pt", "Pt", "Pt", "Pt", "Pt", "Pt", "Pt", "Cd", "Cd", "Pt", "Pt", "Te", "Te", "Te", "Te", "Cd", "Cd", "Cd", "Cd", "Te", "Te", "Te", "Te", "Cd", "Cd", "Te", "Te", "Cd", "Cd", "Te", "Te", "Cd", "Cd", "Te", "Te", "Cd", "Cd", "Te", "Te", "Cd", "Cd", "Te", "Te", "Cd", "Cd", "Te", "Te", "Cd", "Cd", "Te", "Cd", "Cd", "Te", "Te", "Te", "Cd", "Cd", "Cd", "Pt", "Pt", "Pt", "Pt", "Pt", "Pt", "Pt", "Pt", "Pt", "Pt", "Pt", "Pt", "Pt", "Pt", "Pt", "Pt", "Pt", "Pt", "Pt", "Pt", "Pt", "Pt", "Pt", "Pt", "Pt", "Pt", "Pt", "Pt", "Pt", "Pt", "Pt", "Pt", "Pt", "Pt", "Pt"], "cartesian_positions_angstrom": [[0.142, 9.954, -18.451], [0.142, 3.393, -18.458], [-1.353, 7.701, -18.448], [3.284, 7.703, -18.45], [-2.911, 5.552, -18.401], [1.728, 5.551, -18.404], [-2.169, 3.35, -16.992], [-2.17, 9.912, -16.99], [0.897, 7.731, -16.948], [-3.744, 7.733, -16.948], [-0.546, 12.086, -16.868], [-0.545, 5.523, -16.866], [-1.481, 7.715, -15.513], [3.157, 7.717, -15.509], [0.141, 9.939, -15.36], [0.143, 3.379, -15.359], [2.33, 4.9, -14.749], [-2.3, 4.876, -14.735], [0.028, 12.524, -14.095], [0.02, 5.97, -14.084], [-3.313, 8.256, -13.771], [1.324, 8.259, -13.767], [-0.065, 11.532, -11.666], [-0.061, 4.968, -11.66], [2.265, 3.323, -11.456], [2.262, 9.889, -11.451], [4.598, 6.578, -9.308], [-0.04, 6.576, -9.304], [2.281, 8.197, -9.228], [-2.357, 8.196, -9.228], [-0.018, 11.5, -6.986], [-0.018, 4.938, -6.983], [-2.336, 9.871, -6.912], [-2.337, 3.311, -6.911], [-2.32, 8.201, -4.639], [2.32, 8.201, -4.639], [-4.639, 6.561, -4.639], [0.0, 6.561, -4.639], [0.0, 11.481, -2.32], [0.0, 4.92, -2.32], [-2.32, 9.841, -2.32], [-2.32, 3.28, -2.32], [-2.32, 8.201, 0.0], [2.32, 8.201, 0.0], [-4.639, 6.561, 0.0], [0.0, 6.561, 0.0], [0.0, 11.481, 2.32], [0.0, 4.92, 2.32], [-2.32, 9.841, 2.32], [-2.32, 3.28, 2.32], [-2.32, 8.201, 4.639], [2.32, 8.201, 4.639], [-4.639, 6.561, 4.639], [0.0, 6.561, 4.639], [0.023, 11.505, 6.974], [-0.002, 4.904, 6.959], [-2.29, 9.88, 6.918], [-2.325, 3.304, 6.92], [2.304, 8.145, 9.202], [-4.578, 6.625, 9.249], [-0.042, 6.556, 9.234], [-2.294, 8.271, 9.271], [-0.114, 11.793, 11.764], [-0.361, 5.212, 11.856], [-1.724, 9.204, 11.871], [2.233, 8.699, 11.92], [0.3, 2.31, 13.311], [-2.727, 4.592, 13.314], [1.649, 4.612, 13.437], [3.362, 6.753, 13.488], [-1.34, 6.911, 13.523], [0.268, 9.025, 13.716], [2.628, 8.964, 14.978], [1.03, 6.808, 15.012], [-2.112, 9.008, 15.017], [-3.597, 6.762, 15.03], [-0.546, 11.18, 15.051], [-0.57, 4.632, 15.049], [0.242, 2.431, 16.501], [3.34, 6.798, 16.518], [1.768, 4.635, 16.516], [-2.815, 4.587, 16.548], [-1.333, 6.836, 16.572], [0.251, 8.993, 16.609], [-0.527, 11.189, 18.073], [-3.645, 6.825, 18.077], [2.586, 8.981, 18.08], [-2.101, 9.014, 18.082], [-0.517, 4.618, 18.064], [1.012, 6.815, 18.097], [3.344, 6.804, 19.614], [0.236, 2.445, 19.621], [-2.844, 4.626, 19.578], [1.783, 4.629, 19.585], [-1.306, 6.81, 19.61], [0.237, 9.008, 19.606], [2.55, 9.01, 21.128], [-0.528, 4.628, 21.138], [-3.599, 6.804, 21.124], [1.039, 6.806, 21.124], [-2.092, 9.013, 21.127], [-0.525, 11.186, 21.135]]}, "structure_relaxed_in_r2scan": {"lattice_angstrom": [[4.639, 6.561, 0.0], [-4.639, 6.561, 0.0], [0.092, 5.641, 41.041]], "species": ["Pt", "Pt", "Pt", "Pt", "Pt", "Pt", "Pt", "Pt", "Pt", "Pt", "Pt", "Pt", "Pt", "Pt", "Pt", "Pt", "Cd", "Cd", "Pt", "Pt", "Te", "Te", "Te", "Te", "Cd", "Cd", "Cd", "Cd", "Te", "Te", "Te", "Te", "Cd", "Cd", "Te", "Te", "Cd", "Cd", "Te", "Te", "Cd", "Cd", "Te", "Te", "Cd", "Cd", "Te", "Te", "Cd", "Cd", "Te", "Te", "Cd", "Cd", "Te", "Te", "Cd", "Cd", "Te", "Cd", "Cd", "Te", "Te", "Te", "Cd", "Cd", "Cd", "Pt", "Pt", "Pt", "Pt", "Pt", "Pt", "Pt", "Pt", "Pt", "Pt", "Pt", "Pt", "Pt", "Pt", "Pt", "Pt", "Pt", "Pt", "Pt", "Pt", "Pt", "Pt", "Pt", "Pt", "Pt", "Pt", "Pt", "Pt", "Pt", "Pt", "Pt", "Pt", "Pt", "Pt", "Pt"], "cartesian_positions_angstrom": [[0.142, 9.933, -18.452], [0.146, 3.372, -18.457], [-1.382, 7.71, -18.436], [3.258, 7.706, -18.432], [-2.918, 5.548, -18.383], [1.725, 5.55, -18.375], [-2.18, 3.341, -16.988], [-2.176, 9.904, -16.987], [0.856, 7.735, -16.936], [-3.779, 7.738, -16.946], [-0.537, 12.069, -16.858], [-0.545, 5.508, -16.87], [-1.508, 7.704, -15.504], [3.132, 7.71, -15.504], [0.127, 9.935, -15.344], [0.134, 3.377, -15.349], [2.315, 4.911, -14.77], [-2.313, 4.888, -14.758], [0.011, 12.534, -14.074], [0.002, 5.986, -14.066], [-3.319, 8.269, -13.778], [1.326, 8.275, -13.769], [-0.027, 11.522, -11.662], [-0.027, 4.959, -11.661], [2.302, 3.303, -11.493], [2.3, 9.867, -11.485], [4.621, 6.571, -9.325], [-0.019, 6.568, -9.324], [2.304, 8.195, -9.221], [-2.333, 8.196, -9.225], [-0.01, 11.502, -6.978], [-0.01, 4.94, -6.977], [-2.329, 9.864, -6.931], [-2.33, 3.304, -6.93], [-2.32, 8.201, -4.639], [2.32, 8.201, -4.639], [-4.639, 6.561, -4.639], [0.0, 6.561, -4.639], [0.0, 11.481, -2.32], [0.0, 4.92, -2.32], [-2.32, 9.841, -2.32], [-2.32, 3.28, -2.32], [-2.32, 8.201, 0.0], [2.32, 8.201, 0.0], [-4.639, 6.561, 0.0], [0.0, 6.561, 0.0], [0.0, 11.481, 2.32], [0.0, 4.92, 2.32], [-2.32, 9.841, 2.32], [-2.32, 3.28, 2.32], [-2.32, 8.201, 4.639], [2.32, 8.201, 4.639], [-4.639, 6.561, 4.639], [0.0, 6.561, 4.639], [0.025, 11.516, 6.967], [0.004, 4.914, 6.953], [-2.288, 9.878, 6.936], [-2.323, 3.309, 6.932], [2.323, 8.157, 9.194], [-4.552, 6.637, 9.264], [-0.02, 6.552, 9.27], [-2.271, 8.293, 9.278], [-0.13, 11.786, 11.748], [-0.371, 5.187, 11.839], [-1.705, 9.207, 11.917], [2.188, 8.666, 11.949], [0.304, 2.293, 13.348], [-2.774, 4.602, 13.304], [1.621, 4.633, 13.44], [3.349, 6.733, 13.494], [-1.333, 6.897, 13.505], [0.273, 9.003, 13.78], [2.631, 8.939, 14.996], [1.032, 6.781, 15.069], [-2.109, 8.995, 15.008], [-3.601, 6.743, 15.036], [-0.563, 11.184, 15.072], [-0.593, 4.631, 15.043], [0.241, 2.425, 16.519], [3.349, 6.789, 16.568], [1.768, 4.624, 16.52], [-2.828, 4.576, 16.524], [-1.331, 6.819, 16.574], [0.24, 8.984, 16.622], [-0.514, 11.181, 18.07], [-3.633, 6.809, 18.076], [2.574, 8.989, 18.07], [-2.106, 9.013, 18.068], [-0.515, 4.611, 18.058], [1.005, 6.801, 18.085], [3.358, 6.798, 19.595], [0.238, 2.442, 19.595], [-2.841, 4.628, 19.587], [1.786, 4.631, 19.583], [-1.293, 6.802, 19.591], [0.244, 9.005, 19.59], [2.559, 9.007, 21.079], [-0.524, 4.625, 21.132], [-3.585, 6.808, 21.1], [1.048, 6.806, 21.087], [-2.086, 9.013, 21.079], [-0.519, 11.184, 21.124]]}}, {"contact_face": "(110)", "contact_strains_percent": [-3.9, -3.9], "area_angstrom2": 91.3, "formula": "Cd36Pt80Te37", "electron_barrier_eV": 0.38, "hole_barrier_eV": 0.86, "interface_energy_J_per_m2": 0.44, "rough_electron_barriers_at_the_semiconductors_upper_and_lower_faces_from_the_field_in_its_middle_eV": [0.28, 0.49], "k_mesh": [4, 2, 1], "largest_force_eV_per_angstrom": 0.061, "relaxation_settled": true, "thickest_mixed_layer_angstrom": 1.9, "contact_atoms": 80, "contact_atoms_over_3.6_angstrom_from_the_semiconductors": 43, "structure_from_the_learned_potential": {"lattice_angstrom": [[4.639, 6.561, 0.0], [-9.278, 6.561, 0.0], [-1.009, 0.861, 41.091]], "species": ["Pt", "Pt", "Pt", "Pt", "Pt", "Pt", "Pt", "Pt", "Pt", "Pt", "Pt", "Pt", "Pt", "Pt", "Pt", "Pt", "Pt", "Pt", "Pt", "Pt", "Pt", "Pt", "Pt", "Pt", "Pt", "Pt", "Cd", "Te", "Cd", "Cd", "Te", "Te", "Pt", "Pt", "Cd", "Te", "Te", "Cd", "Te", "Cd", "Te", "Te", "Cd", "Cd", "Cd", "Te", "Te", "Te", "Te", "Cd", "Cd", "Cd", "Te", "Te", "Te", "Cd", "Cd", "Cd", "Te", "Te", "Te", "Cd", "Cd", "Cd", "Te", "Te", "Te", "Cd", "Cd", "Cd", "Te", "Te", "Te", "Cd", "Cd", "Cd", "Te", "Te", "Te", "Cd", "Cd", "Cd", "Te", "Te", "Te", "Cd", "Cd", "Cd", "Cd", "Cd", "Cd", "Te", "Te", "Te", "Te", "Te", "Te", "Te", "Cd", "Pt", "Cd", "Cd", "Pt", "Pt", "Pt", "Pt", "Pt", "Pt", "Pt", "Pt", "Pt", "Pt", "Pt", "Pt", "Pt", "Pt", "Pt", "Pt", "Pt", "Pt", "Pt", "Pt", "Pt", "Pt", "Pt", "Pt", "Pt", "Pt", "Pt", "Pt", "Pt", "Pt", "Pt", "Pt", "Pt", "Pt", "Pt", "Pt", "Pt", "Pt", "Pt", "Pt", "Pt", "Pt", "Pt", "Pt", "Pt", "Pt", "Pt", "Pt", "Pt", "Pt", "Pt"], "cartesian_positions_angstrom": [[-0.248, 4.42, -18.574], [0.759, 7.987, -18.57], [-2.84, 5.169, -18.565], [2.335, 3.674, -18.548], [3.349, 7.244, -18.552], [-1.79, 8.786, -18.538], [-4.376, 9.468, -18.513], [-7.977, 6.556, -18.5], [-5.408, 5.856, -18.489], [-2.084, 2.918, -17.196], [0.523, 2.176, -17.077], [-4.643, 3.689, -17.043], [-6.148, 8.025, -17.015], [-3.58, 7.316, -16.988], [-1.005, 6.63, -16.987], [1.53, 5.808, -16.981], [-5.139, 11.642, -16.961], [-2.591, 10.918, -16.946], [-0.274, 4.284, -15.622], [-7.981, 6.614, -15.536], [-2.808, 5.14, -15.537], [3.319, 7.228, -15.492], [2.318, 3.655, -15.444], [0.8, 8.124, -15.46], [-1.753, 8.829, -15.409], [-4.38, 9.386, -15.374], [-5.464, 5.727, -15.26], [-1.863, 2.813, -14.136], [-5.086, 11.737, -13.954], [1.204, 5.866, -13.947], [-2.188, 6.903, -13.758], [-7.168, 8.314, -13.72], [-4.533, 3.589, -13.729], [-4.668, 7.578, -13.417], [-2.64, 9.981, -13.039], [-4.992, 5.429, -11.846], [0.076, 4.996, -11.444], [-2.63, 3.789, -11.389], [-4.638, 11.182, -11.294], [2.197, 3.218, -11.091], [-2.299, 8.384, -9.561], [-2.341, 1.798, -9.364], [4.535, 6.578, -9.222], [-0.068, 6.754, -9.196], [-4.406, 6.645, -9.088], [-6.951, 7.98, -9.022], [-4.652, 4.858, -6.94], [-4.66, 11.456, -6.933], [0.002, 4.977, -6.977], [-2.357, 9.726, -7.076], [-6.988, 9.879, -6.899], [-2.286, 3.303, -6.931], [-2.32, 8.201, -4.639], [-6.959, 8.201, -4.639], [-2.32, 1.64, -4.639], [-4.639, 6.561, -4.639], [-9.278, 6.561, -4.639], [0.0, 6.561, -4.639], [-4.639, 4.92, -2.32], [-4.639, 11.481, -2.32], [0.0, 4.92, -2.32], [-2.32, 9.841, -2.32], [-6.959, 9.841, -2.32], [-2.32, 3.28, -2.32], [-2.32, 8.201, 0.0], [-6.959, 8.201, 0.0], [-2.32, 1.64, 0.0], [-4.639, 6.561, 0.0], [-9.278, 6.561, 0.0], [0.0, 6.561, 0.0], [-4.639, 4.92, 2.32], [-4.639, 11.481, 2.32], [0.0, 4.92, 2.32], [-2.32, 9.841, 2.32], [-6.959, 9.841, 2.32], [-2.32, 3.28, 2.32], [-2.32, 8.201, 4.639], [-6.959, 8.201, 4.639], [-2.32, 1.64, 4.639], [-4.639, 6.561, 4.639], [-9.278, 6.561, 4.639], [0.0, 6.561, 4.639], [-4.647, 4.796, 6.866], [-4.638, 11.449, 6.914], [0.028, 4.936, 6.979], [-2.371, 9.753, 7.032], [-6.942, 9.798, 7.023], [-2.253, 3.259, 6.952], [-4.578, 6.765, 8.794], [-0.053, 6.974, 8.893], [-0.033, 0.22, 8.958], [-2.304, 1.81, 9.344], [-6.891, 8.216, 9.41], [-2.425, 8.372, 9.51], [-4.607, 4.288, 11.63], [-4.476, 12.029, 11.677], [-0.026, 3.113, 11.934], [0.08, 6.647, 11.955], [-6.072, 7.969, 12.381], [-6.725, 5.35, 12.634], [-2.924, 9.188, 12.888], [-2.237, 1.565, 13.288], [-1.401, 5.078, 13.346], [0.434, 0.9, 13.355], [-0.223, 8.86, 13.364], [1.365, 4.705, 13.401], [-3.97, 5.994, 13.435], [-5.372, 10.386, 13.443], [-2.047, 7.35, 14.823], [-7.18, 8.968, 14.886], [-4.623, 8.163, 14.881], [-3.547, 11.838, 14.923], [-5.674, 4.423, 14.931], [-3.089, 3.773, 14.942], [3.156, 6.004, 14.961], [-0.482, 3.05, 14.987], [0.548, 6.734, 15.031], [-6.422, 6.71, 16.364], [-2.803, 9.593, 16.374], [-3.847, 6.017, 16.426], [-2.284, 1.619, 16.456], [0.318, 0.913, 16.442], [-5.368, 10.332, 16.446], [-0.254, 8.861, 16.45], [-1.288, 5.212, 16.472], [1.342, 4.561, 16.495], [3.139, 6.0, 17.99], [-7.171, 8.898, 17.982], [-3.569, 11.824, 17.939], [0.546, 6.719, 17.977], [-0.483, 3.05, 17.98], [-2.051, 7.426, 17.97], [-3.077, 3.789, 17.99], [-4.611, 8.169, 17.94], [-5.658, 4.51, 17.926], [1.327, 4.52, 19.498], [0.295, 0.874, 19.51], [-5.37, 10.352, 19.49], [-1.268, 5.241, 19.486], [-2.288, 1.602, 19.528], [-3.861, 5.979, 19.474], [-0.238, 8.893, 19.479], [-6.423, 6.702, 19.485], [-2.805, 9.643, 19.5], [-0.484, 3.062, 21.014], [3.131, 5.962, 21.034], [-7.183, 8.885, 21.038], [-3.078, 3.789, 21.016], [0.539, 6.69, 20.995], [-5.652, 4.541, 21.022], [-2.042, 7.448, 20.989], [-3.581, 11.813, 21.043], [-4.613, 8.167, 21.007]]}, "structure_relaxed_in_r2scan": {"lattice_angstrom": [[4.639, 6.561, 0.0], [-9.278, 6.561, 0.0], [-1.016, 0.867, 40.993]], "species": ["Pt", "Pt", "Pt", "Pt", "Pt", "Pt", "Pt", "Pt", "Pt", "Pt", "Pt", "Pt", "Pt", "Pt", "Pt", "Pt", "Pt", "Pt", "Pt", "Pt", "Pt", "Pt", "Pt", "Pt", "Pt", "Pt", "Cd", "Te", "Cd", "Cd", "Te", "Te", "Pt", "Pt", "Cd", "Te", "Te", "Cd", "Te", "Cd", "Te", "Te", "Cd", "Cd", "Cd", "Te", "Te", "Te", "Te", "Cd", "Cd", "Cd", "Te", "Te", "Te", "Cd", "Cd", "Cd", "Te", "Te", "Te", "Cd", "Cd", "Cd", "Te", "Te", "Te", "Cd", "Cd", "Cd", "Te", "Te", "Te", "Cd", "Cd", "Cd", "Te", "Te", "Te", "Cd", "Cd", "Cd", "Te", "Te", "Te", "Cd", "Cd", "Cd", "Cd", "Cd", "Cd", "Te", "Te", "Te", "Te", "Te", "Te", "Te", "Cd", "Pt", "Cd", "Cd", "Pt", "Pt", "Pt", "Pt", "Pt", "Pt", "Pt", "Pt", "Pt", "Pt", "Pt", "Pt", "Pt", "Pt", "Pt", "Pt", "Pt", "Pt", "Pt", "Pt", "Pt", "Pt", "Pt", "Pt", "Pt", "Pt", "Pt", "Pt", "Pt", "Pt", "Pt", "Pt", "Pt", "Pt", "Pt", "Pt", "Pt", "Pt", "Pt", "Pt", "Pt", "Pt", "Pt", "Pt", "Pt", "Pt", "Pt", "Pt", "Pt", "Pt", "Pt"], "cartesian_positions_angstrom": [[-0.234, 4.426, -18.566], [0.774, 7.999, -18.558], [-2.825, 5.15, -18.56], [2.344, 3.667, -18.509], [3.357, 7.246, -18.524], [-1.792, 8.759, -18.517], [-4.37, 9.457, -18.48], [-7.962, 6.564, -18.496], [-5.395, 5.846, -18.485], [-2.07, 2.923, -17.183], [0.535, 2.183, -17.092], [-4.629, 3.671, -17.018], [-6.14, 8.027, -17.012], [-3.578, 7.289, -16.983], [-0.991, 6.615, -17.02], [1.557, 5.811, -16.964], [-5.112, 11.648, -16.953], [-2.563, 10.917, -16.965], [-0.232, 4.295, -15.634], [-7.963, 6.614, -15.55], [-2.784, 5.117, -15.546], [3.354, 7.254, -15.502], [2.342, 3.622, -15.444], [0.802, 8.093, -15.475], [-1.754, 8.781, -15.457], [-4.345, 9.403, -15.37], [-5.424, 5.736, -15.3], [-1.901, 2.847, -14.195], [-5.075, 11.726, -13.977], [1.231, 5.854, -13.945], [-2.191, 6.904, -13.755], [-7.169, 8.295, -13.709], [-4.613, 3.552, -13.677], [-4.671, 7.578, -13.413], [-2.694, 9.978, -13.103], [-5.04, 5.444, -11.837], [0.051, 4.983, -11.427], [-2.673, 3.818, -11.421], [-4.639, 11.192, -11.275], [2.196, 3.23, -11.084], [-2.289, 8.39, -9.533], [-2.347, 1.812, -9.382], [4.528, 6.606, -9.236], [-0.06, 6.751, -9.196], [-4.394, 6.64, -9.1], [-6.942, 7.988, -9.015], [-4.649, 4.866, -6.933], [-4.657, 11.473, -6.937], [0.002, 4.973, -6.967], [-2.356, 9.74, -7.071], [-6.982, 9.884, -6.909], [-2.29, 3.293, -6.95], [-2.32, 8.201, -4.639], [-6.959, 8.201, -4.639], [-2.32, 1.64, -4.639], [-4.639, 6.561, -4.639], [-9.278, 6.561, -4.639], [0.0, 6.561, -4.639], [-4.639, 4.92, -2.32], [-4.639, 11.481, -2.32], [0.0, 4.92, -2.32], [-2.32, 9.841, -2.32], [-6.959, 9.841, -2.32], [-2.32, 3.28, -2.32], [-2.32, 8.201, 0.0], [-6.959, 8.201, 0.0], [-2.32, 1.64, 0.0], [-4.639, 6.561, 0.0], [-9.278, 6.561, 0.0], [0.0, 6.561, 0.0], [-4.639, 4.92, 2.32], [-4.639, 11.481, 2.32], [0.0, 4.92, 2.32], [-2.32, 9.841, 2.32], [-6.959, 9.841, 2.32], [-2.32, 3.28, 2.32], [-2.32, 8.201, 4.639], [-6.959, 8.201, 4.639], [-2.32, 1.64, 4.639], [-4.639, 6.561, 4.639], [-9.278, 6.561, 4.639], [0.0, 6.561, 4.639], [-4.651, 4.8, 6.863], [-4.638, 11.448, 6.915], [0.03, 4.929, 6.966], [-2.368, 9.748, 7.042], [-6.942, 9.793, 7.03], [-2.258, 3.258, 6.96], [-4.601, 6.754, 8.809], [-0.045, 6.946, 8.913], [-0.024, 0.234, 8.956], [-2.305, 1.805, 9.331], [-6.892, 8.227, 9.408], [-2.426, 8.342, 9.482], [-4.595, 4.319, 11.646], [-4.454, 12.025, 11.695], [-0.06, 3.108, 11.991], [0.124, 6.651, 12.007], [-6.09, 7.972, 12.442], [-6.715, 5.343, 12.651], [-2.928, 9.179, 12.947], [-2.233, 1.575, 13.403], [-1.398, 5.12, 13.398], [0.436, 0.893, 13.375], [-0.224, 8.881, 13.365], [1.372, 4.674, 13.441], [-3.964, 6.0, 13.47], [-5.357, 10.397, 13.476], [-2.055, 7.368, 14.867], [-7.175, 8.965, 14.924], [-4.632, 8.154, 14.934], [-3.537, 11.85, 14.971], [-5.679, 4.433, 14.985], [-3.094, 3.782, 14.975], [3.162, 5.991, 14.997], [-0.48, 3.056, 15.031], [0.54, 6.737, 15.051], [-6.42, 6.721, 16.41], [-2.809, 9.591, 16.399], [-3.847, 5.992, 16.45], [-2.286, 1.616, 16.486], [0.309, 0.907, 16.479], [-5.368, 10.346, 16.465], [-0.252, 8.864, 16.478], [-1.28, 5.226, 16.493], [1.337, 4.549, 16.516], [3.137, 5.994, 17.991], [-7.176, 8.89, 17.988], [-3.567, 11.821, 17.945], [0.547, 6.711, 17.982], [-0.481, 3.056, 17.997], [-2.047, 7.427, 17.967], [-3.071, 3.789, 17.987], [-4.608, 8.173, 17.94], [-5.654, 4.512, 17.927], [1.33, 4.524, 19.482], [0.294, 0.861, 19.496], [-5.37, 10.361, 19.465], [-1.26, 5.244, 19.463], [-2.286, 1.599, 19.5], [-3.854, 5.981, 19.444], [-0.231, 8.898, 19.442], [-6.42, 6.696, 19.464], [-2.804, 9.636, 19.465], [-0.488, 3.068, 20.972], [3.135, 5.958, 21.002], [-7.188, 8.897, 20.982], [-3.074, 3.789, 20.967], [0.553, 6.704, 20.952], [-5.648, 4.529, 20.965], [-2.035, 7.446, 20.934], [-3.582, 11.799, 21.008], [-4.62, 8.169, 20.95]]}}, {"contact_face": "(110)", "contact_strains_percent": [2.0, 2.0], "area_angstrom2": 91.3, "formula": "Cd39Pt81Te40", "electron_barrier_eV": 0.25, "hole_barrier_eV": 0.99, "interface_energy_J_per_m2": 0.61, "k_mesh": [4, 2, 1], "largest_force_eV_per_angstrom": 0.086, "relaxation_settled": true, "thickest_mixed_layer_angstrom": 1.5, "contact_atoms": 81, "contact_atoms_over_3.6_angstrom_from_the_semiconductors": 47, "structure_from_the_learned_potential": {"lattice_angstrom": [[4.639, 6.561, 0.0], [-9.278, 6.561, 0.0], [-1.67, 4.702, 43.793]], "species": ["Pt", "Pt", "Pt", "Pt", "Pt", "Pt", "Pt", "Pt", "Pt", "Pt", "Pt", "Pt", "Pt", "Pt", "Pt", "Pt", "Pt", "Pt", "Pt", "Pt", "Pt", "Pt", "Pt", "Cd", "Cd", "Cd", "Te", "Pt", "Te", "Pt", "Te", "Te", "Cd", "Cd", "Te", "Te", "Cd", "Cd", "Te", "Te", "Cd", "Te", "Cd", "Te", "Te", "Te", "Cd", "Cd", "Cd", "Te", "Te", "Te", "Cd", "Cd", "Cd", "Te", "Te", "Te", "Cd", "Cd", "Cd", "Te", "Te", "Te", "Cd", "Cd", "Cd", "Te", "Te", "Te", "Cd", "Cd", "Cd", "Te", "Te", "Te", "Cd", "Cd", "Cd", "Te", "Te", "Te", "Cd", "Cd", "Cd", "Cd", "Te", "Cd", "Te", "Cd", "Te", "Cd", "Cd", "Te", "Te", "Te", "Cd", "Cd", "Cd", "Pt", "Te", "Te", "Te", "Te", "Cd", "Pt", "Pt", "Pt", "Pt", "Pt", "Pt", "Pt", "Pt", "Pt", "Pt", "Pt", "Pt", "Pt", "Pt", "Pt", "Pt", "Pt", "Pt", "Pt", "Pt", "Pt", "Pt", "Pt", "Pt", "Pt", "Pt", "Pt", "Pt", "Pt", "Pt", "Pt", "Pt", "Pt", "Pt", "Pt", "Pt", "Pt", "Pt", "Pt", "Pt", "Pt", "Pt", "Pt", "Pt", "Pt", "Pt", "Pt", "Pt", "Pt", "Pt", "Pt", "Pt", "Pt", "Pt", "Pt"], "cartesian_positions_angstrom": [[-3.115, 9.68, -18.227], [-5.43, 11.296, -18.279], [1.546, 6.377, -18.275], [-7.743, 8.044, -18.262], [-0.798, 3.142, -18.254], [-0.785, 8.047, -18.203], [-5.407, 6.393, -18.164], [-3.111, 4.773, -18.151], [-3.122, 2.344, -16.906], [-5.383, 8.8, -16.888], [-0.66, 0.56, -16.919], [-7.697, 5.525, -16.81], [-5.396, 4.005, -16.749], [1.484, 3.988, -16.818], [-0.784, 5.56, -16.773], [-3.088, 7.152, -16.741], [-0.701, 8.022, -15.559], [1.723, 6.541, -15.572], [-0.857, 3.004, -15.565], [-5.446, 11.174, -15.531], [-7.804, 8.087, -15.512], [-3.017, 9.632, -15.441], [-5.49, 6.431, -15.313], [-3.073, 4.733, -15.159], [0.073, 5.078, -14.115], [-8.012, 5.747, -14.0], [-5.818, 8.963, -14.091], [-1.044, 10.665, -13.867], [-1.597, 1.33, -13.793], [-3.465, 7.55, -13.741], [-0.933, 8.123, -13.04], [-4.192, 5.458, -12.163], [-2.937, 9.659, -11.784], [-2.398, 3.214, -11.701], [-4.649, 11.765, -11.464], [0.047, 4.692, -11.383], [-6.788, 9.927, -11.389], [-4.545, 6.479, -9.384], [-2.325, 8.242, -9.315], [-2.384, 1.7, -9.28], [-0.015, 6.596, -9.229], [-6.836, 8.155, -9.231], [0.005, 0.18, -9.084], [-4.658, 4.929, -7.017], [-4.632, 11.489, -6.936], [-0.004, 4.906, -6.952], [-2.325, 9.826, -6.955], [-6.942, 9.859, -6.926], [-2.347, 3.3, -6.926], [-2.32, 8.201, -4.639], [-6.959, 8.201, -4.639], [-2.32, 1.64, -4.639], [-4.639, 6.561, -4.639], [-9.278, 6.561, -4.639], [0.0, 6.561, -4.639], [-4.639, 4.92, -2.32], [-4.639, 11.481, -2.32], [0.0, 4.92, -2.32], [-2.32, 9.841, -2.32], [-6.959, 9.841, -2.32], [-2.32, 3.28, -2.32], [-2.32, 8.201, 0.0], [-6.959, 8.201, 0.0], [-2.32, 1.64, 0.0], [-4.639, 6.561, 0.0], [-9.278, 6.561, 0.0], [0.0, 6.561, 0.0], [-4.639, 4.92, 2.32], [-4.639, 11.481, 2.32], [0.0, 4.92, 2.32], [-2.32, 9.841, 2.32], [-6.959, 9.841, 2.32], [-2.32, 3.28, 2.32], [-2.32, 8.201, 4.639], [-6.959, 8.201, 4.639], [-2.32, 1.64, 4.639], [-4.639, 6.561, 4.639], [-9.278, 6.561, 4.639], [0.0, 6.561, 4.639], [-4.636, 4.91, 6.951], [-4.619, 11.476, 6.946], [-0.001, 4.946, 6.98], [-2.317, 9.819, 6.983], [-6.954, 9.867, 6.914], [-2.302, 3.287, 6.929], [-0.066, 6.688, 9.225], [2.408, 8.106, 9.199], [-4.612, 6.625, 9.21], [-6.951, 8.251, 9.261], [-4.509, 13.0, 9.331], [-2.356, 8.295, 9.411], [-2.281, 3.6, 11.046], [2.44, 3.826, 11.066], [-4.8, 4.742, 11.371], [-0.026, 5.129, 11.634], [-4.463, 11.577, 11.724], [-2.433, 9.403, 12.136], [-3.884, 6.164, 13.514], [-0.423, 6.556, 14.22], [-2.503, 8.258, 14.566], [-4.908, 9.231, 14.685], [-2.618, 3.195, 14.667], [0.109, 0.856, 14.694], [1.985, 4.788, 14.754], [-2.041, 10.832, 15.424], [2.134, 7.19, 15.737], [-0.155, 8.837, 15.864], [-2.503, 5.553, 15.863], [-0.21, 3.878, 15.891], [-4.639, 11.721, 15.92], [-4.9, 6.908, 15.938], [-7.187, 8.583, 16.004], [-0.128, 6.314, 17.248], [-2.418, 7.92, 17.291], [-7.124, 6.18, 17.358], [-4.737, 4.598, 17.356], [-0.179, 1.27, 17.352], [2.172, 4.579, 17.36], [-2.435, 2.967, 17.326], [-4.766, 9.427, 17.361], [-2.444, 10.316, 18.636], [2.171, 7.028, 18.675], [-0.144, 8.684, 18.675], [-4.769, 11.917, 18.726], [-2.409, 5.423, 18.706], [-0.142, 3.774, 18.725], [-4.775, 7.0, 18.728], [-7.136, 8.656, 18.791], [-2.464, 7.868, 20.047], [-4.78, 4.552, 20.086], [-4.779, 9.472, 20.07], [-7.109, 6.182, 20.106], [2.187, 4.562, 20.089], [-0.167, 1.261, 20.09], [-0.13, 6.21, 20.07], [-2.466, 2.921, 20.051], [-4.787, 7.021, 21.456], [-2.475, 10.293, 21.457], [-7.109, 8.651, 21.505], [-4.791, 11.935, 21.495], [-0.143, 3.727, 21.449], [2.178, 7.004, 21.444], [-2.458, 5.379, 21.437], [-0.144, 8.647, 21.425], [-7.114, 6.182, 22.84], [-4.787, 9.485, 22.824], [-0.142, 1.27, 22.845], [2.182, 4.541, 22.855], [-2.467, 2.899, 22.795], [-0.137, 6.188, 22.808], [-4.793, 4.543, 22.798], [-2.471, 7.845, 22.794], [-4.778, 11.921, 24.255], [-7.095, 8.656, 24.247], [2.177, 6.99, 24.175], [-0.131, 3.726, 24.175], [-0.161, 8.644, 24.157], [-2.462, 5.375, 24.135], [-2.489, 10.295, 24.204], [-4.791, 7.023, 24.161]]}, "structure_relaxed_in_r2scan": {"lattice_angstrom": [[4.639, 6.561, 0.0], [-9.278, 6.561, 0.0], [-1.68, 4.712, 43.768]], "species": ["Pt", "Pt", "Pt", "Pt", "Pt", "Pt", "Pt", "Pt", "Pt", "Pt", "Pt", "Pt", "Pt", "Pt", "Pt", "Pt", "Pt", "Pt", "Pt", "Pt", "Pt", "Pt", "Pt", "Cd", "Cd", "Cd", "Te", "Pt", "Te", "Pt", "Te", "Te", "Cd", "Cd", "Te", "Te", "Cd", "Cd", "Te", "Te", "Cd", "Te", "Cd", "Te", "Te", "Te", "Cd", "Cd", "Cd", "Te", "Te", "Te", "Cd", "Cd", "Cd", "Te", "Te", "Te", "Cd", "Cd", "Cd", "Te", "Te", "Te", "Cd", "Cd", "Cd", "Te", "Te", "Te", "Cd", "Cd", "Cd", "Te", "Te", "Te", "Cd", "Cd", "Cd", "Te", "Te", "Te", "Cd", "Cd", "Cd", "Cd", "Te", "Cd", "Te", "Cd", "Te", "Cd", "Cd", "Te", "Te", "Te", "Cd", "Cd", "Cd", "Pt", "Te", "Te", "Te", "Te", "Cd", "Pt", "Pt", "Pt", "Pt", "Pt", "Pt", "Pt", "Pt", "Pt", "Pt", "Pt", "Pt", "Pt", "Pt", "Pt", "Pt", "Pt", "Pt", "Pt", "Pt", "Pt", "Pt", "Pt", "Pt", "Pt", "Pt", "Pt", "Pt", "Pt", "Pt", "Pt", "Pt", "Pt", "Pt", "Pt", "Pt", "Pt", "Pt", "Pt", "Pt", "Pt", "Pt", "Pt", "Pt", "Pt", "Pt", "Pt", "Pt", "Pt", "Pt", "Pt", "Pt", "Pt", "Pt", "Pt"], "cartesian_positions_angstrom": [[-3.078, 9.649, -18.207], [-5.402, 11.292, -18.264], [1.554, 6.376, -18.256], [-7.736, 8.034, -18.273], [-0.76, 3.12, -18.245], [-0.763, 8.038, -18.204], [-5.401, 6.376, -18.184], [-3.071, 4.76, -18.159], [-3.09, 2.325, -16.911], [-5.357, 8.779, -16.89], [-0.675, 0.574, -16.912], [-7.703, 5.524, -16.838], [-5.375, 3.972, -16.766], [1.512, 3.973, -16.812], [-0.778, 5.564, -16.767], [-3.093, 7.157, -16.718], [-0.679, 8.01, -15.567], [1.74, 6.53, -15.542], [-0.846, 2.98, -15.555], [-5.451, 11.178, -15.513], [-7.794, 8.098, -15.521], [-3.041, 9.655, -15.433], [-5.488, 6.383, -15.349], [-3.089, 4.72, -15.248], [0.108, 5.025, -14.113], [-8.017, 5.756, -14.044], [-5.827, 8.982, -14.103], [-1.076, 10.683, -13.826], [-1.615, 1.34, -13.737], [-3.497, 7.566, -13.73], [-0.959, 8.13, -13.065], [-4.213, 5.49, -12.158], [-2.972, 9.65, -11.803], [-2.461, 3.222, -11.74], [-4.644, 11.79, -11.475], [0.021, 4.68, -11.357], [-6.79, 9.952, -11.411], [-4.556, 6.483, -9.396], [-2.328, 8.251, -9.31], [-2.39, 1.713, -9.273], [-0.019, 6.602, -9.253], [-6.846, 8.173, -9.234], [-0.008, 0.187, -9.1], [-4.656, 4.936, -7.004], [-4.634, 11.497, -6.931], [-0.006, 4.918, -6.947], [-2.326, 9.83, -6.969], [-6.95, 9.86, -6.948], [-2.344, 3.303, -6.938], [-2.32, 8.201, -4.639], [-6.959, 8.201, -4.639], [-2.32, 1.64, -4.639], [-4.639, 6.561, -4.639], [-9.278, 6.561, -4.639], [0.0, 6.561, -4.639], [-4.639, 4.92, -2.32], [-4.639, 11.481, -2.32], [0.0, 4.92, -2.32], [-2.32, 9.841, -2.32], [-6.959, 9.841, -2.32], [-2.32, 3.28, -2.32], [-2.32, 8.201, 0.0], [-6.959, 8.201, 0.0], [-2.32, 1.64, 0.0], [-4.639, 6.561, 0.0], [-9.278, 6.561, 0.0], [0.0, 6.561, 0.0], [-4.639, 4.92, 2.32], [-4.639, 11.481, 2.32], [0.0, 4.92, 2.32], [-2.32, 9.841, 2.32], [-6.959, 9.841, 2.32], [-2.32, 3.28, 2.32], [-2.32, 8.201, 4.639], [-6.959, 8.201, 4.639], [-2.32, 1.64, 4.639], [-4.639, 6.561, 4.639], [-9.278, 6.561, 4.639], [0.0, 6.561, 4.639], [-4.635, 4.913, 6.94], [-4.626, 11.478, 6.928], [0.001, 4.941, 6.964], [-2.321, 9.823, 6.988], [-6.955, 9.855, 6.939], [-2.305, 3.278, 6.955], [-0.078, 6.67, 9.225], [2.393, 8.112, 9.221], [-4.598, 6.622, 9.215], [-6.954, 8.24, 9.269], [-4.524, 12.996, 9.323], [-2.35, 8.298, 9.386], [-2.296, 3.578, 11.124], [2.414, 3.835, 11.074], [-4.803, 4.767, 11.378], [-0.041, 5.135, 11.624], [-4.475, 11.565, 11.685], [-2.452, 9.39, 12.147], [-3.82, 6.187, 13.504], [-0.412, 6.541, 14.319], [-2.473, 8.29, 14.588], [-4.905, 9.196, 14.667], [-2.625, 3.19, 14.669], [0.082, 0.792, 14.76], [1.966, 4.784, 14.783], [-1.919, 10.93, 15.298], [2.104, 7.212, 15.756], [-0.168, 8.854, 15.926], [-2.529, 5.542, 15.883], [-0.252, 3.883, 15.908], [-4.528, 11.61, 15.888], [-4.944, 6.838, 15.9], [-7.185, 8.589, 15.997], [-0.11, 6.301, 17.308], [-2.431, 7.908, 17.286], [-7.143, 6.168, 17.382], [-4.762, 4.597, 17.392], [-0.181, 1.276, 17.363], [2.185, 4.566, 17.363], [-2.448, 2.959, 17.381], [-4.788, 9.383, 17.372], [-2.469, 10.3, 18.637], [2.184, 7.022, 18.698], [-0.142, 8.689, 18.713], [-4.77, 11.915, 18.737], [-2.415, 5.439, 18.695], [-0.147, 3.773, 18.738], [-4.773, 6.991, 18.726], [-7.133, 8.65, 18.794], [-2.454, 7.866, 20.041], [-4.795, 4.557, 20.1], [-4.779, 9.464, 20.066], [-7.112, 6.181, 20.111], [2.182, 4.571, 20.082], [-0.162, 1.26, 20.097], [-0.121, 6.218, 20.07], [-2.475, 2.934, 20.078], [-4.786, 7.023, 21.447], [-2.484, 10.293, 21.446], [-7.108, 8.662, 21.495], [-4.795, 11.924, 21.495], [-0.152, 3.725, 21.453], [2.185, 7.018, 21.452], [-2.459, 5.398, 21.421], [-0.147, 8.66, 21.441], [-7.121, 6.187, 22.833], [-4.787, 9.486, 22.828], [-0.146, 1.261, 22.85], [2.168, 4.548, 22.832], [-2.466, 2.912, 22.794], [-0.143, 6.195, 22.779], [-4.8, 4.556, 22.795], [-2.459, 7.851, 22.78], [-4.778, 11.912, 24.249], [-7.092, 8.66, 24.227], [2.167, 6.992, 24.173], [-0.131, 3.724, 24.174], [-0.146, 8.663, 24.173], [-2.465, 5.374, 24.122], [-2.474, 10.288, 24.207], [-4.78, 7.028, 24.138]]}}], "notes_on_the_results": {"notes": ["at electron barriers under 0.12 eV the Fermi level is inside r²SCAN's own conduction band, whose electrons may hold the barrier up", "in 2 of its 4 cells the two crystals have mixed, so the interface isn't abrupt: the barrier there is that of the mixed layer found, and not of the contact's own crystal and face, and the interface energy includes the heat of that reaction, as far as this thin cell and short search let it go", "the search could add or remove atoms at the chemical potentials given, as if from a reservoir, and the interface energy includes what that gained; had the two crystals been their only source, with pure elements left over, the same cells would give 0.56 J/m², or less if those elements reacted in turn", "the calculated gap is 0.2 to 0.4 eV narrower than the measured one"]}, "run_times": ["structure search with the learned potential PET-MAD, 8 runs (101 to 163 atoms): 524 to 1,130 s each on 16 vCPUs (AMD EPYC).", "r²SCAN relaxation in our DFT code, 4 runs (102 to 160 atoms): 207 to 860 s each on 16 vCPUs (AMD EPYC, Intel Xeon).", "r²SCAN single point in our DFT code (150 atoms): 457 s on 60 vCPUs (AMD EPYC).", "r²SCAN single point in our DFT code (102 atoms): 321 s on 16 vCPUs (Intel Xeon).", "r²SCAN single point in our DFT code, 2 runs (153 to 160 atoms): 121 to 175 s each on 60 vCPUs (AMD EPYC)."]}